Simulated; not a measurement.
{"formula": "SrCo2Ga", "space_group": "P6_3/mmc", "property": "optical response and colour of a metal", "method": {"name": "r²SCAN", "program": "dft", "known_error": "In our tests on 21 metals, its reflectance near 633 nm missed the measured one by 4 percentage points in the median, but by 19 to 28 in copper, TiN and AuAl₂, and in an earlier test by 38 in VN."}, "notes": ["The spectrum is that of independent particles, without local fields or spin–orbit coupling. The free electrons' damping isn't calculated, but taken as 0.1 eV. The transitions between bands are smeared by 0.1 eV, and their lifetimes, which would smooth peaks and dips, are left out.", "A reflectance is a flat surface's at normal incidence, and the colour is that of its mirror reflection in daylight. They and ε are means over polarisations. The film is free-standing and has that mean ε, and the sunlight is AM1.5G. The sphere is far smaller than the wavelength, and a value for a range is a mean over photon energy. The dip is the lowest clear local minimum from 390 to 750 nm, and its place is only rough.", "These are the figures of the magnetic order that is given, and can change much with that order. The plasma energy and colour can be far off if the moments are false.", "The lowest plasmon is taken as the first energy at which ε₁ rises through zero with an ε₂ under 2, or under 5 if that zero is sharp. The strongest peak of energy loss can lie far higher.", "The remaining notes are on the crystal's structure and ground state.", "r²SCAN puts the magnetic metals Cr, Fe and Co too low in energy beside many of their compounds, so one that has been made can seem unstable, most of all where that element is among its competing phases.", "r²SCAN can give a metal moments that are too large, or that the real one lacks, and can choose the wrong order."], "values": {"unscreened_plasma_energy_of_free_electrons_eV": 4.43, "least_unscreened_plasma_energy_over_polarisations_eV": 0.76, "polarisation_of_plasmon_and_onset": "across c", "lowest_plasmon_eV": 5.82, "interband_onset_eV": null, "reflectance_percent": {"450 nm": 51, "550 nm": 44, "633 nm": 48, "650 nm": 51}, "permittivity_at_633_nm": {"ε1": -2.1, "ε2": 11}, "dip_in_reflectance": {"wavelength_nm": 580, "reflectance_percent": 44}, "interband_ε2": {"0.5 eV": 3.8, "0.75 eV": 7.4, "1 eV": 13, "1.25 eV": 21, "1.5 eV": 22, "2 eV": 10, "3 eV": 9.2, "5 eV": 4.6}, "plasmonic_quality_−ε1/ε2_at_633_nm": 0.2, "colour_CIELAB": {"L*": 73, "a*": 1, "b*": -4, "C*": 5}, "sunlight_absorbed_by_an_opaque_piece_percent": 45, "daylight_through_a_10_nm_film_percent": 36, "width_of_hyperbolic_range_eV": 0.61, "absorption_of_a_small_sphere_in_water_um2_per_um3": {"400 to 700 nm": 22, "700 to 1350 nm": 6.5}, "mean_interband_ε2_from_800_to_2500_nm": 14}, "structure": {"cell": {"a": 4.163, "c": 10.837}, "sites": [["Sr", "2c", "1/3", "2/3", 0.25], ["Co", "4f", "1/3", "2/3", 0.517], ["Ga", "2a", 0, 0, 0]], "relaxed_in": "r²SCAN", "starting_structure": "a calculated one from the Alexandria database"}, "ground_state": {"method": "r²SCAN", "program": "dft", "energy_above_hull_meV_per_atom": 116, "magnetic_order": "antiferromagnetic"}, "notes_on_the_results": {"notes": ["The free electrons' plasma energy is 4.43 eV (5.4 across c and 0.8 along c). The plasmon is given for light polarised across c, where the crystal conducts best. With the transitions between bands, the lowest plasmon lies at 5.82 eV, where that polarisation's ε₁ rises through zero and ε₂, with the free electrons' part, is 2.7. With such a loss a zero counts only if its width is under a fifth of its energy, and this one's width is 1.05 eV. By axis, the lowest plasmons are: 5.82 eV across c and none under 8 eV (a zero at 0.14 eV is too damped) along c.", "Up to 8 eV, the mean ε₂ of the transitions between bands has local peaks of 23 at 1.4 eV, 4.9 at 5.1 eV and 5.6 at 7.5 eV. For light polarised across c, the ε₂ of the transitions between bands is already over 1 at 0.3 eV, the lowest energy that is looked at, so no onset is given. A clear window, in which it stays under 1 just above the plasmon, is looked for only where the plasmon lies under 5 eV.", "At 633 nm, by axis, ε is −3.8 + 12i across c and 1.2 + 9.0i along c. Depending on the polarisation, it reflects 53% across c and 38% along c, a contrast of 15 points.", "Between 0.5 and 5 eV, a small sphere of it in water absorbs with its most prominent peak at 4.16 eV, where its cross-section for each volume is 94 μm² per μm³ and ε is −2.5 + 3.5i for the polarisation that absorbs most. The sphere's plasmon needs ε₁ near −3.5 and a small ε₂.", "From 0.3 eV, the lowest energy that is looked at, to 0.91 eV the crystal is hyperbolic: ε₁ is negative for one polarisation and positive for another, and in both larger in size than ε₂. The loss matters least at 0.53 eV, where ε is −93 + 24i across c and 22 + 1.8i along c. Its upper end is set by the negative ε₁, and just beyond it ε is −14 + 14i across c."]}, "run_times": {"this_property": ["r²SCAN single point with independent-particle optics (8 atoms, 720 k-points, 135 bands, k·p interpolation between the k-points, spin-polarised): 2.4 min on 16 vCPUs (Intel Xeon)."]}}